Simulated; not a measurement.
{"formula": "AgCd2GaSe4", "space_group": "I-42m", "property": "self-trapping of a carrier as a small polaron", "of": {"carrier": "hole"}, "method": {"name": "r²SCAN+rVV10 supercell at one k-point, searched from several distortions in PBEsol, with the carrier's self-interaction avoided by taking its energy from an orbital of the distorted, neutral cell and its forces from a run with a twentieth of it", "program": "VASP 6.6.1, with our DFT code for the permittivities", "known_error": "In 34 cases in oxides and halides, of which only three were free holes, it agreed with measurement on whether a carrier traps itself."}, "notes": ["A starting distortion around a single atom was calculated for Se and Ag, and for no other element.", "The remaining notes are on the crystal's structure and ground state.", "r²SCAN+rVV10 puts Cu's and Ag's filled d levels too high, so such a compound's gap is typically 0.6 to 1.1 eV too narrow, and can close."], "values": {"trapping_energy_eV": 0.0}, "structure": {"cell": {"a": 6.053, "c": 11.533}, "sites": [["Ag", "2a", 0, 0, 0], ["Cd", "4d", 0, 0.5, 0.25], ["Ga", "2b", 0, 0, 0.5], ["Se", "8i", 0.2334, 0.2334, 0.383]], "relaxed_in": "r²SCAN+rVV10", "starting_structure": "a calculated one from the Alexandria database"}, "ground_state": {"method": "r²SCAN+rVV10", "program": "our DFT code", "energy_above_hull_meV_per_atom": 2, "magnetic_order": "none"}, "notes_on_the_results": {"notes": ["The supercell has 48 atoms, and its images lie 11.2 Å apart. In that cell, at one mean-value k-point, away from Γ, VASP relaxed four starting distortions with PBEsol, in which none bound the hole, and then the likeliest of them with r²SCAN+rVV10. In r²SCAN+rVV10, at that k-point, the undistorted cell's highest filled orbital is 61% on Se, 29% on Ag and 7% on Cd, counting only what lies within spheres about the atoms.", "No self-trapped hole was found. From the likeliest starting structure it spread too far to count as localised in both functionals, even when the forces that it exerts on the atoms were artificially increased. So the trapping energy is given as 0. A large polaron, wider than the cell, isn't ruled out."]}, "run_times": {"this_property": ["Our DFT code, r²SCAN single point, 2 runs (8 atoms): 9 s (75 k-points) and 14 s (200 k-points) on 4 vCPUs (AMD EPYC).", "Our DFT code, r²SCAN single point with band energies, 2 runs (8 atoms, 5×5×5 k-mesh): 10 s (bands at 3 k-points) and 25 s (bands at 70 k-points) on 4 vCPUs (AMD EPYC).", "Our DFT code, r²SCAN DFPT Γ-point phonons, permittivity and Born charges with their ground state (8 atoms, 5×5×5 k-mesh, further k-points of its own for the field's response): 67 s on 16 vCPUs (AMD EPYC).", "pydefect, finite-size charge corrections: 3 s on 4 vCPUs (AMD EPYC)."]}}